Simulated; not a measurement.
{"formula": "RbSrHgCl5", "space_group": "C2/c", "property": "orbital make-up of the electronic states", "method": {"name": "r²SCAN+rVV10, with Löwdin's projections of the states", "program": "our DFT code", "known_error": "In our tests on 61 crystals, our DFT code and VASP agreed within 0.05 eV on a centre and 1 point on a share nine times in ten, but another choice of orbitals often changes a share by 10 to 60% of itself, and typically moves a centre by 0.1 eV, or by 0.3 for an early metal's d and 0.7 for a metal's p."}, "notes": ["Our DFT code projects the states on free atoms' orbitals, made orthogonal by Löwdin's method, and our own script averages over energy, so counts and shares are approximate.", "A shell's centre is the mean energy of the middle 80% of its filled states, over all its element's atoms, and its marks are the means around their 10% and 90% points. Its count includes its share of the bonds, so a formally empty shell has one too.", "Energies are from the valence-band top, and states are counted down to −17 eV. A shell may have gaps between its marks, so its centre is a mean and needn't be a level. Weight in a distant band can pull a mark far out, and the centre too.", "The shares of the highest filled and the lowest empty state are means over any states that are degenerate with them. Those within 0.3 eV can differ, since a flatter band nearby can outweigh that state.", "The empty d shell of Sr is projected on for the shares, and not for the counts.", "The d shell of Sr is wide enough to take in part of the neighbours' states, so its weight in the filled states can be too high.", "These states are calculated without spin–orbit coupling, which would split Hg 5d and Rb 4p.", "The remaining notes are on the crystal's structure and ground state.", "The gap of a halide in r²SCAN+rVV10 is typically 25 to 35% too narrow, by our tests."], "caution": "Some of these results are doubtful; see the notes after them.", "structure": {"cell": {"a": 9.036, "b": 12.49, "c": 10.007, "beta": 111.28}, "sites": [["Rb", "4e", 0, 0.3502, 0.25], ["Sr", "4a", 0, 0, 0], ["Hg", "4e", 0, 0.6797, 0.25], ["Cl", "4e", 0, 0.0959, 0.25], ["Cl", "8f", 0.1248, 0.2103, 0.6105], ["Cl", "8f", 0.1729, 0.4374, 0.9537]], "relaxed_in": "r²SCAN+rVV10", "starting_structure": "a calculated one from the Alexandria database"}, "values": {"filled_shells": {"Rb 4p": {"electrons_per_atom": 6.0, "centre_eV": -8.35, "lower_mark_eV": -8.4, "upper_mark_eV": -8.3}, "Hg 5d": {"electrons_per_atom": 10.0, "centre_eV": -4.9, "lower_mark_eV": -5.1, "upper_mark_eV": -2.8}, "Cl 3p": {"electrons_per_atom": 5.7, "centre_eV": -0.96, "lower_mark_eV": -2.7, "upper_mark_eV": -0.3}}, "shares_within_0.3_eV_of_the_valence_band_top_percent": {"Cl 3p": 92, "Hg 5d": 6, "Sr 4d": 1, "the rest": 1}, "shares_within_0.3_eV_of_the_conduction_band_bottom_percent": {"Cl 3p": 26, "Sr 4d": 3, "the rest": 71}, "shares_of_the_highest_filled_state_percent": {"Cl 3p": 91, "Hg 5d": 8, "the rest": 1}, "shares_of_the_lowest_empty_state_percent": {"Cl 3p": 22, "Sr 4d": 3, "the rest": 75}}, "ground_state": {"method": "r²SCAN+rVV10", "program": "our DFT code", "energy_above_hull_meV_per_atom": 85, "magnetic_order": "none"}, "notes_on_the_results": {"notes": ["The highest energy at which Rb 4p holds most of the states is −8.32 eV, and the next band begins 3.15 eV above that.", "The rest of the states lies in shells that aren't named, such as most elements' outer s, or in no orbital, as between the atoms. At the conduction-band bottom it is so large that the named shells are a poor description. Most metals' empty p shells aren't projected on, so their neighbours' counts and shares take in part of that weight."]}, "run_times": {"this_property": ["Our DFT code, r²SCAN+rVV10 single point with density of states, 2 runs (16 atoms, 48 k-points, 384-point k-mesh for the density of states): 59 to 60 s each on 16 vCPUs (Intel Xeon).", "Of these, the runs added for the analysis of the shells (methods run: r²SCAN+rVV10) used 16 vCPU-minutes.", "Of these, the runs added for the analysis of the band edges (methods run: r²SCAN+rVV10) used 16 vCPU-minutes.", "A calculation may also rest on runs that weren't added for it."]}}